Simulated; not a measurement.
{"what": "the O 1s XPS line, atom by atom", "series": ["the O 1s line in this stack, by the atom's bonds and depth, with typical atoms of the commonest and the most unlike bondings", "the core lines of orthorhombic Hf₀.₅Zr₀.₅O₂(100) on amorphous Al₂O₃ and of stacks of the same bonding, by the share of Zr among Hf and Zr", "the O 1s line of a film, from that of the orthorhombic Hf₀.₅Zr₀.₅O₂ beside it, by the film", "the O 1s line of O in each bonding at an interface, from that of the orthorhombic Hf₀.₅Zr₀.₅O₂ there, by the stack"], "stack": "orthorhombic Hf₀.₅Zr₀.₅O₂(100) on amorphous Al₂O₃", "model": "The clean cell has 285 atoms and is 11.3 × 11.3 Å in the plane. It repeats 13 Å of orthorhombic Hf₀.₅Zr₀.₅O₂ and 11 Å of amorphous Al₂O₃, with no vacuum. The periodic stack has 13 Å of orthorhombic Hf₀.₅Zr₀.₅O₂(100), at its own lattice, and 11 Å of amorphous Al₂O₃, with two abrupt interfaces and no hydrogen. The crystal's longest axis is normal to the interfaces, so it is polarised along them, and not across them. The glass was melted and quenched between the crystal's faces, with springs to keep the crystal whole, on the learned potential NEP89, and then annealed on the learned potential PET-MAD, while a restraint kept the layers from polarising along the normal. This one was chosen from 8 that r²SCAN relaxed, by their energies, gaps, built-in fields and odd coordinations. It was made with Hf, of which Zr then replaced half, in an ordered pattern. r²SCAN aged it by keeping whichever of 322 local disturbances lowered it, and relaxed its atoms and its period. The disorder of so small a cell leaves a built-in field of about 0.3 V/nm in the orthorhombic Hf₀.₅Zr₀.₅O₂, in r²SCAN. It is one model of many possible local structures.", "method": "XPS binding energies by ΔSCF in VASP 6.6.1, with plane waves to 420 eV and PAW potentials, in the screened hybrid HSE06, the meta-GGA r²SCAN and the GGA PBEsol, each self-consistent. A binding energy is the total energy with one core electron taken from one atom, less the ground state's, with the atoms held. The valence electrons relax about the hole. The hole is spherical and has no spin, and the other core electrons are frozen, so there are no multiplets, spin–orbit splittings, satellites or widths. The structures were relaxed beforehand in our DFT code's HSE06. The runs have the one k-point (¼, ¼, ¼). The electron leaves the cell, and the hole's periodic images are removed by this study's own solution of Komsa and Pasquarello's model, with the layers' calculated optical permittivities. That leaves a lone hole at its nearest interface, with the thick layer on each side going on for ever, and with any layer of under 8.5 Å between them as it is. No layer has free carriers. The PAW files are Al_GW, Hf_sv_GW, O and Zr_sv. VASP's warning from BRMIX comes once, as a charged cell's run starts from neutral atoms' densities, and is harmless there. Where mixing didn't settle, a run went on by direct minimisation, and any error from FEXCP is that first try's.", "known_errors": "Against measurements, this study's HSE06 values (r²SCAN's at metals) were off on average by 0.32 eV (28.4%) in 55 shifts of atoms at interfaces or defects (with the right sign in 50 of the 51 of 0.3 eV or more), 0.33 eV (12.1%) in 16 shifts between layers (with the right sign in 16 of the 16 of 0.3 eV or more) and 0.42 eV (42% of a typical shift of 1 eV) in 38 lines counted from another element's or from a metal's Fermi level. Our marks are 25% with nine right signs in ten for each of the first two groups, and 0.5 eV for the third. By those, the first misses. Without GeO₂'s values, whose miss led us to change Ge's PAW file, the first group was 0.29 eV (26.6%) off, and the first misses. 49 more measured values have no calculated one. A measured peak's assignment to a bonding is itself often inferred, and some were measured on another shell, as Ga's and Ge's 3d. Of the shifts in the first two groups, O's 12 were 0.50 eV (32.1%) off. As a test of the frozen core, HSE06's shifts between gas molecules were set against all-electron ΔSCF in PySCF: O 1s was, on average over 15 shifts, 0.02 eV (1%) off. In r²SCAN, a cell of twice the area moved six shifts in three clean stacks by up to 0.04 eV (4% of a shift of 1 eV), and a 4 × 4 mesh of k-points by up to 0.01. A shift between two layers includes this model's interface dipole. Its error can only be judged from the band offsets, which have the functional's own error too.", "conventions": "A shift is positive where the binding energy is higher, and counts from a layer's mean line in the clean stack: O 1s from that of the orthorhombic Hf₀.₅Zr₀.₅O₂. A mean line is that of the layer's regular inner atoms, with their mean initial state and the mean screening of up to three of them. A shift's initial-state part is that of the core's Kohn–Sham level in the ground state, and its final-state part is the rest, which comes from how the hole is screened. Each binding energy is calculated as a difference from the same line in a gas, and put on an absolute scale by the measured O 1s at 539.9 eV in H₂O (as given in Huang, J. Chem. Theory Comput., 20, 7990, 2024). A shift uses no measured value. The valence edge of orthorhombic Hf₀.₅Zr₀.₅O₂ is its bulk's, at the layer's middle in the clean stack, in each functional's own bands, and a crystal's includes spin–orbit coupling. Its distance from this cell's last filled level is our DFT code's, with r²SCAN's for PBEsol. A measurement from the Fermi level is higher by that level's height over the edge. An IAO charge is an atom's charge in our DFT code's intrinsic atomic orbitals, in HSE06, without the hole. Atoms keep their numbers in the clean stack. A depth counts from the plane that divides two layers, which an interface's own atoms can lie on either side of. Interface 1 is orthorhombic Hf₀.₅Zr₀.₅O₂(100) under amorphous Al₂O₃. Interface 2 is orthorhombic Hf₀.₅Zr₀.₅O₂(100) over amorphous Al₂O₃.", "mean_lines": [{"line": "O 1s", "layer": "orthorhombic Hf₀.₅Zr₀.₅O₂", "inner_atoms": 50, "of_which_a_hole_counts_in_the_mean": 3, "shift_eV": "the zero", "O 1s binding energy from the valence edge of orthorhombic Hf₀.₅Zr₀.₅O₂, eV": {"HSE06": 527.25, "r²SCAN": 527.98, "PBEsol": 528.4}, "standard_deviation_of_their_initial_state_shifts_in_PBEsol_eV": 0.18, "slope_of_the_layer's_initial_state_shifts_along_z_in_PBEsol_eV_per_nm": 0.2, "part of the line that is screening by the other layers, in the continuum model, eV": 0.04}, {"line": "O 1s", "layer": "amorphous Al₂O₃", "inner_atoms": 35, "of_which_a_hole_counts_in_the_mean": 3, "shift_eV": {"HSE06": 0.87, "PBEsol": 0.88}, "O 1s binding energy from the valence edge of orthorhombic Hf₀.₅Zr₀.₅O₂, eV": {"HSE06": 528.12, "r²SCAN": 528.93, "PBEsol": 529.28}, "standard_deviation_of_their_initial_state_shifts_in_PBEsol_eV": 0.41, "slope_of_the_layer's_initial_state_shifts_along_z_in_PBEsol_eV_per_nm": -0.19, "part of the line that is screening by the other layers, in the continuum model, eV": -0.08}], "atoms_with_a_hole": [{"atom": "O51", "place": "5.8 Å into the orthorhombic Hf₀.₅Zr₀.₅O₂ from interface 1", "bonds_angstrom": {"Zr25": 2.04, "Hf29": 2.122, "Zr34": 2.176}, "bond_angles_degrees": [106, 127, 127], "iao_charge": -0.8, "O 1s shift, eV": {"HSE06": -0.14, "r²SCAN": -0.13, "PBEsol": -0.13}, "parts_of_PBEsol's_shift_eV": {"initial_state": -0.09, "final_state": -0.04}}, {"atom": "O130", "place": "2.1 Å into the orthorhombic Hf₀.₅Zr₀.₅O₂ from interface 1", "bonds_angstrom": {"Hf47": 2.072, "Zr42": 2.098, "Hf38": 2.151}, "bond_angles_degrees": [108, 125, 126], "iao_charge": -0.79, "O 1s shift, eV": {"HSE06": -0.29, "PBEsol": -0.26}, "parts_of_PBEsol's_shift_eV": {"initial_state": -0.31, "final_state": 0.05}}, {"atom": "O261", "place": "at interface 1", "bonds_angstrom": {"Al172": 1.837, "Al200": 1.985, "Zr45": 2.134, "Hf47": 2.247}, "iao_charge": -0.83, "parts_of_PBEsol's_shift_eV": {"initial_state": 0.38}}, {"atom": "O264", "place": "0.8 Å into the amorphous Al₂O₃ from interface 1", "bonds_angstrom": {"Al165": 1.747, "Al167": 1.839, "Hf46": 2.276}, "bond_angles_degrees": [98, 119, 133], "iao_charge": -0.9, "parts_of_PBEsol's_shift_eV": {"initial_state": -0.24, "final_state": 0.69}}, {"atom": "O223", "place": "1.3 Å into the amorphous Al₂O₃ from interface 1", "bonds_angstrom": {"Al172": 1.764, "Al196": 1.812, "Al188": 2.007}, "bond_angles_degrees": [95, 123, 130], "iao_charge": -0.89, "O 1s shift, eV": {"HSE06": 1.03, "r²SCAN": 1.1, "PBEsol": 1.0}, "parts_of_PBEsol's_shift_eV": {"final_state": 0.89}}, {"atom": "O244", "place": "4.9 Å into the amorphous Al₂O₃ from interface 2", "bonds_angstrom": {"Al185": 1.763, "Al201": 1.786, "Al204": 1.877}, "bond_angles_degrees": [94, 124, 136], "iao_charge": -0.9, "O 1s shift, eV": {"HSE06": 0.31, "r²SCAN": 0.39, "PBEsol": 0.35}, "parts_of_PBEsol's_shift_eV": {"initial_state": -0.81, "final_state": 1.16}}, {"atom": "O232", "place": "4.7 Å into the amorphous Al₂O₃ from interface 2", "bonds_angstrom": {"Al162": 1.763, "Al159": 1.795, "Al169": 1.848}, "bond_angles_degrees": [107, 118, 130], "iao_charge": -0.9, "O 1s shift, eV": {"HSE06": 1.43, "r²SCAN": 1.49, "PBEsol": 1.4}, "parts_of_PBEsol's_shift_eV": {"initial_state": 0.14, "final_state": 1.26}}, {"atom": "O214", "place": "4.5 Å into the amorphous Al₂O₃ from interface 2", "bonds_angstrom": {"Al174": 1.731, "Al190": 1.757, "Al204": 1.953}, "bond_angles_degrees": [97, 128, 134], "iao_charge": -0.89, "O 1s shift, eV": {"HSE06": 0.75, "r²SCAN": 0.84, "PBEsol": 0.78}, "parts_of_PBEsol's_shift_eV": {"initial_state": -0.41, "final_state": 1.19}}, {"atom": "O275", "place": "2.0 Å into the amorphous Al₂O₃ from interface 2", "bonds_angstrom": {"Al183": 1.753, "Al186": 1.888, "Al166": 2.01}, "bond_angles_degrees": [98, 119, 140], "iao_charge": -0.89, "O 1s shift, eV": {"HSE06": 0.3, "r²SCAN": 0.37, "PBEsol": 0.32}, "parts_of_PBEsol's_shift_eV": {"final_state": 0.81}}, {"atom": "O148", "place": "1.0 Å into the amorphous Al₂O₃ from interface 2", "bonds_angstrom": {"Al176": 1.788, "Al166": 1.919, "Zr2": 2.218}, "bond_angles_degrees": [105, 113, 114], "iao_charge": -0.87, "O 1s shift, eV": {"HSE06": 0.06, "PBEsol": 0.08}, "parts_of_PBEsol's_shift_eV": {"initial_state": -0.46, "final_state": 0.54}}, {"atom": "O246", "place": "0.1 Å into the amorphous Al₂O₃ from interface 2", "bonds_angstrom": {"Al199": 1.774, "Al203": 1.939, "Zr3": 2.13, "Hf7": 2.335}, "iao_charge": -0.85, "parts_of_PBEsol's_shift_eV": {"initial_state": -0.33, "final_state": 0.6}}, {"atom": "O240", "place": "at interface 2", "bonds_angstrom": {"Al193": 1.754, "Zr3": 2.116, "Hf10": 2.129}, "bond_angles_degrees": [105, 126, 130], "iao_charge": -0.83, "O 1s shift, eV": {"HSE06": -0.08, "r²SCAN": -0.04, "PBEsol": -0.05}, "parts_of_PBEsol's_shift_eV": {"initial_state": -0.47, "final_state": 0.42}}, {"atom": "O135", "place": "0.4 Å into the orthorhombic Hf₀.₅Zr₀.₅O₂ from interface 2", "bonds_angstrom": {"Al186": 1.867, "Al166": 1.931, "Zr5": 2.203, "Hf6": 2.222}, "iao_charge": -0.84, "parts_of_PBEsol's_shift_eV": {"initial_state": -0.02}}, {"atom": "O123", "place": "2.1 Å into the orthorhombic Hf₀.₅Zr₀.₅O₂ from interface 2", "bonds_angstrom": {"Zr1": 2.017, "Hf10": 2.115, "Zr15": 2.117}, "bond_angles_degrees": [109, 122, 129], "iao_charge": -0.78, "O 1s shift, eV": {"HSE06": -0.34, "r²SCAN": -0.32, "PBEsol": -0.31}, "parts_of_PBEsol's_shift_eV": {"initial_state": -0.39, "final_state": 0.08}}, {"atom": "O105", "place": "2.8 Å into the orthorhombic Hf₀.₅Zr₀.₅O₂ from interface 2", "bonds_angstrom": {"Hf19": 2.079, "Zr15": 2.103, "Hf10": 2.22, "Zr4": 2.44}, "iao_charge": -0.78, "O 1s shift, eV": {"HSE06": 0.04, "r²SCAN": 0.03, "PBEsol": 0.05}, "parts_of_PBEsol's_shift_eV": {"initial_state": 0.0, "final_state": 0.05}}, {"atom": "O62", "place": "5.4 Å into the orthorhombic Hf₀.₅Zr₀.₅O₂ from interface 2", "bonds_angstrom": {"Hf27": 2.103, "Zr21": 2.129, "Zr12": 2.257, "Hf16": 2.273}, "iao_charge": -0.79, "O 1s shift, eV": {"HSE06": 0.22, "r²SCAN": 0.21, "PBEsol": 0.22}, "parts_of_PBEsol's_shift_eV": {"initial_state": 0.19, "final_state": 0.03}}, {"atom": "O59", "place": "5.8 Å into the orthorhombic Hf₀.₅Zr₀.₅O₂ from interface 2", "bonds_angstrom": {"Hf29": 2.033, "Zr24": 2.116, "Hf20": 2.172}, "bond_angles_degrees": [106, 124, 129], "iao_charge": -0.79, "O 1s shift, eV": {"HSE06": -0.19, "r²SCAN": -0.17, "PBEsol": -0.18}, "parts_of_PBEsol's_shift_eV": {"initial_state": -0.19, "final_state": 0.01}}], "agreement_of_the_functionals_on_those_shifts": {"margin": 0.1, "all methods": {"on_each_atom's_sign": {"agree": 14, "disagree": 0, "too_close_to_tell": 3}, "on_each_pair's_order": {"agree": 120, "disagree": 0, "too_close_to_tell": 16}}, "r²SCAN against HSE06": {"on_each_atom's_sign": {"agree": 14, "disagree": 0, "too_close_to_tell": 3}, "on_each_pair's_order": {"agree": 121, "disagree": 0, "too_close_to_tell": 15}, "mean_difference": 0.0359, "mean_absolute_difference_as_percent_of_the_mean_size": 8.8, "mean_absolute_difference_in_changes_between_atoms_as_percent_of_their_mean_size": 6.3}, "PBEsol against HSE06": {"on_each_atom's_sign": {"agree": 14, "disagree": 0, "too_close_to_tell": 3}, "on_each_pair's_order": {"agree": 121, "disagree": 0, "too_close_to_tell": 15}, "mean_difference": 0.00588, "mean_absolute_difference_as_percent_of_the_mean_size": 5.4, "mean_absolute_difference_in_changes_between_atoms_as_percent_of_their_mean_size": 5.2}}, "PBEsol's initial-state shifts of all the O atoms, with no hole": [{"layer": "orthorhombic Hf₀.₅Zr₀.₅O₂", "bonded_to": "two Al, one Hf and one Zr", "atoms": 4, "mean_eV": -0.06, "range_eV": [-0.15, -0.02]}, {"layer": "orthorhombic Hf₀.₅Zr₀.₅O₂", "bonded_to": "one Al, one Hf and one Zr", "atoms": 20, "range_eV": [-0.62, 0.21]}, {"layer": "orthorhombic Hf₀.₅Zr₀.₅O₂", "bonded_to": "two Hf and one Zr", "atoms": 19, "mean_eV": -0.13, "range_eV": [-0.31, 0.15]}, {"layer": "orthorhombic Hf₀.₅Zr₀.₅O₂", "bonded_to": "two Hf and two Zr", "atoms": 41, "mean_eV": 0.18, "range_eV": [-0.16]}, {"layer": "orthorhombic Hf₀.₅Zr₀.₅O₂", "bonded_to": "two Zr and one Hf", "atoms": 20, "mean_eV": -0.17, "range_eV": [0.03]}, {"layer": "amorphous Al₂O₃", "bonded_to": "two Al", "atoms": 2, "mean_eV": -1.31, "range_eV": [-1.37, -1.25]}, {"layer": "amorphous Al₂O₃", "bonded_to": "three Al", "atoms": 57, "range_eV": [-1.08, 0.64]}, {"layer": "amorphous Al₂O₃", "bonded_to": "four Al", "atoms": 4, "mean_eV": -0.08, "range_eV": [-0.38, 0.22]}, {"layer": "amorphous Al₂O₃", "bonded_to": "three Al and one Hf", "atoms": 1, "mean_eV": 0.14}, {"layer": "amorphous Al₂O₃", "bonded_to": "two Al and one Hf", "atoms": 4, "mean_eV": -0.32, "range_eV": [-0.19]}, {"layer": "amorphous Al₂O₃", "bonded_to": "two Al, one Hf and one Zr", "atoms": 5, "mean_eV": -0.12, "range_eV": [-0.33, 0.38]}, {"layer": "amorphous Al₂O₃", "bonded_to": "two Al and one Zr", "atoms": 4, "mean_eV": -0.55, "range_eV": [-0.89, -0.16]}], "median minutes for one hole on 32 CPUs, with each functional starting from the last one's orbitals": {"PBEsol": 6.1, "r²SCAN": 5.8, "HSE06": 44.1}, "run_times": ["single points of the ground state in VASP, in PBEsol, then r²SCAN, then HSE06 (285 atoms): 3,722 s on 32 vCPUs (AMD EPYC).", "single points with a core hole in VASP, in PBEsol, then r²SCAN, then HSE06, 17 runs (285 atoms): 2,513 to 5,020 s each on 32 vCPUs (AMD EPYC, Intel Xeon)."]}